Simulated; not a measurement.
{"formula": "Ca2ZnGa3Al4", "space_group": "P-4m2", "property": "relaxed structure and formation energy", "method": {"name": "r²SCAN", "program": "dft", "known_error": "On alloys and other crystals with few anions or none in our tests, it missed measured formation enthalpies by 0.05 eV per atom and volumes by 1.5% on average. Its competing phases and elements may have used any of our builds. Put on one zero, their energies agreed within 0.13 meV per atom in nine of ten, but about one magnetic run in fifty ended in another state."}, "notes": ["A learned potential took the relaxation's first steps, and DFT finished it. No distortion of lower symmetry was looked for, except any that an order of spins or orbitals brings, so the crystal may be unstable against one.", "The hull is built from a list of measured and predicted phases of these elements, in the same method. Most of those were relaxed by a learned potential and then loosely by DFT, which in a few left the potential's cell as it was.", "The states at the Fermi level are averaged over about 0.1 eV.", "A label such as Ga1 counts that element's sites, in the structure's order.", "The formation energy is relative to fcc Ca, hcp Zn, α-Ga and fcc Al.", "Our list of phases has no other structure of this formula, so none was compared."], "structure": {"cell": {"a": 4.244, "c": 10.944}, "sites": [["Ca", "2g", 0, 0.5, 0.2441], ["Zn", "1a", 0, 0, 0], ["Ga", "1b", 0.5, 0.5, 0], ["Ga", "2g", 0, 0.5, 0.6396], ["Al", "1c", 0.5, 0.5, 0.5], ["Al", "1d", 0, 0, 0.5], ["Al", "2g", 0, 0.5, 0.8672]], "relaxed_in": "r²SCAN", "before_relaxation": {"source": "a calculated one from the Alexandria database", "space_group": "P-4m2", "cell": {"a": 4.283, "c": 11.032}, "sites": [["Ca", "2g", 0, 0.5, 0.2438], ["Zn", "1a", 0, 0, 0], ["Ga", "1b", 0.5, 0.5, 0], ["Ga", "2g", 0, 0.5, 0.6392], ["Al", "1c", 0.5, 0.5, 0.5], ["Al", "1d", 0, 0, 0.5], ["Al", "2g", 0, 0.5, 0.867]]}}, "values": {"formation_energy_eV_per_atom": -0.364, "energy_above_hull_meV_per_atom": 44, "cohesive_energy_eV_per_atom": 3.22, "band_gap_eV": 0.0, "states_at_fermi_level_per_eV_per_atom": 0.21, "unenhanced_sommerfeld_coefficient_mJ_per_K2_per_mol_of_atoms": 0.49, "density_g_per_cm3": 3.9, "volume_Å3_per_atom": 19.71, "magnetic_order": "none", "dimensions_of_bonding": 3, "is_polar": false, "nearest_neighbours_Å": {"Ga–Al": 2.49, "Zn–Al": 2.57, "Ca–Al": 3.24}, "neighbours": {"Ca": "8 Al (4 at 3.24 and 4 at 3.51 Å), 6 Ga (4 at 3.26 and 2 at 3.41 Å) and 2 Zn at 3.41 Å", "Zn": "4 Al at 2.57 Å, 4 Ga at 3.00 Å and 4 Ca at 3.41 Å [distorted cuboctahedron]", "Ga1": "4 Al at 2.57 Å, 4 Zn at 3.00 Å and 4 Ca at 3.41 Å [distorted cuboctahedron]", "Ga2": "5 Al (1 at 2.49 and 4 at 2.61 Å) and 4 Ca at 3.26 Å", "Al1 and Al2": "4 Ga at 2.61 Å, 4 Al at 3.00 Å and 4 Ca at 3.51 Å [distorted cuboctahedron]", "Al3": "3 Ga (1 at 2.49 and 2 at 2.57 Å), 2 Zn at 2.57 Å and 4 Ca at 3.24 Å"}, "lowest_mixture_of_other_formulas": [{"formula": "CaGa2Al2", "space_group": "I4/mmm", "share_of_atoms": 0.5, "formation_energy_eV_per_atom": -0.405, "structure_is_from": "the Materials Project"}, {"formula": "CaZnGaAl2", "space_group": "I4mm", "share_of_atoms": 0.5, "formation_energy_eV_per_atom": -0.411, "structure_is_from": "OQMD"}], "energy_above_that_mixture_meV_per_atom": 44}, "notes_on_the_results": {"notes": ["No moments survive from a start with parallel spins."]}, "run_times": {"relaxation_and_ground_state": ["The learned potential PET-MAD, first guess at the structure, which DFT may not use (10 atoms): 11 s on 4 vCPUs (AMD EPYC).", "r²SCAN single point, 4 runs (10 atoms): from 10 s (196 k-points, light settings) to 25 s (196 k-points, spin-polarised, light settings) on 4 vCPUs, summing to 69 s.", "r²SCAN relaxation (10 atoms, 196 k-points, 5 steps): 21 s on 4 vCPUs (AMD EPYC).", "r²SCAN single point with band energies (10 atoms, 256 k-points, bands at 130 k-points): 9 s on 16 vCPUs (AMD EPYC).", "Together these used 9.1 vCPU-minutes."]}}